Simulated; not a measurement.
{"property": "binding of a point defect to a dislocation", "host": "GaP", "host_structure": "zinc-blende", "dislocation": "90° Shockley partial", "burgers_vector": "1/6⟨112⟩, 2.23 Å long", "line": "⟨110⟩", "glide_plane": "{111}", "core": "P core", "form": "glide set, with the double-period reconstruction", "defect": "Be in place of Ga", "series": ["Substitutes for Ga, and its vacancy, at the 90° Shockley partial (P core; double period) in GaP, by defect", "Be in place of Ga at the dislocations of GaP, by dislocation"], "definition": "The defect's energy in the perfect crystal less that at its best place found at the core, each over the same cell without it, so that a positive value means attraction. The defect is defined by the atoms added and removed, and may take any shape. The main value has the Fermi level at the middle of each method's own gap, and on each side the charge that HSE06 makes stable there, among those found. The cores' own bands keep their filling.", "cell": "A periodic cell of 576 atoms, 15.4 Å long along the line, has two straight dislocations of opposite sign, joined by a ribbon of intrinsic stacking fault. Each lies 19 Å from the nearest other, and the cell was strained to cancel its mean stress, except along the line. The two cores are chemically unlike, and can carry opposite charges, which shifts each one's electrostatic potential. One dislocation takes the defect.", "method": "Plane-wave PAW DFT in our DFT code, at 0 K, with no vibrations or spin–orbit coupling. Every run has a cutoff of 330 eV (the middle of its fade, and below the program's default for many elements) and Gaussian smearing of 0.01 eV. r²SCAN relaxed the structures, at its own lattice. The values in HSE06 and a dielectric-dependent r²SCAN hybrid (10.7% exact exchange, which is 1/ε∞ in r²SCAN) are single points on those. Each supercell's energy follows our DFT code's search for lower electronic states, magnetic ones included. The reference is a perfect supercell of 576 atoms with the same length along the line. Forces are under 0.02 eV/Å, at the k-point (¼, ¼, ¼). Charged cells have Kumagai and Oba's correction, with r²SCAN's static permittivity (a mean of 11.4), and the two cells are aligned by the potential at the atoms farthest from the cores. A charge counts only where our own test finds its carriers bound to the defect, and not spread through the cell or along a core. A carrier that only a hybrid's own relaxation would trap is missed.", "search": "At the core the learned potential PET-MAD made 65 relaxations, from unlike sites and from random leaps. At each charge of the main search another learned potential relaxed 45 starts. DFT relaxed 25 structures: the lowest of those and some sites picked for their strain or bonding, and at other charges its own lowest and some with a bond opened. The perfect crystal was searched likewise, with 3 in DFT.", "known_errors": "This kind of calculation missed its small check against measurements. In Si, r²SCAN binds neutral O 44% and neutral B 90% more strongly than measured, and neutral Au 53% more weakly, though measurements average over sites. A weaker check of sites, mostly against images of nitride alloys, passed with 9 of 10: in eight cases in GaN, AlN and diamond (four from one experiment) r²SCAN puts the solute on the observed side of the core, as its size alone would, and in GaN it picks the dislocation that gathers more Al, but not the one that gathers more Mg. Binding energies in other hosts, and the charge levels, are unchecked. In 15 repeats, a cell with 1.8 times the atoms changed r²SCAN's binding by 0.025 eV (3%) on average, and by up to 0.08 eV (20%) for a charged dopant in GaAs. In 5, a longer line changed it by 0.016 eV (1%) on average. In 29 random cases, two searches from different seeds, one twice as wide and neither with exchanges of atoms, gave main values within 0.05 eV in 25. For a vacancy and an interstitial in SiC they differed by 0.6 and 0.7 eV (19 and 66%). In 6 cases the energy at some charge differed by over 0.1 eV, so the other charges and the levels are less sure. On 67 bindings in 14 semiconductors, r²SCAN in VASP differed by 0.024 eV (2%) on average, and at most by 0.18 eV (43%), for Cu in InP. That leaves out five in which VASP ended in another spin state, and those in which it gave no value. In 58 tests of r²SCAN, PBEsol and RPBE on small cells, these settings gave forces within 0.5% of those at 600 eV with the default cores.", "doubts": ["A charged defect's binding here includes the electrostatic potential of a charged line, which depends on the distance to the other core, and in a real crystal on its screening.", "Some of these results are doubtful; see the notes after them."], "charge": {"at_the_core": -1, "in_the_perfect_crystal": -1}, "binding_energy_eV": {"r²SCAN": 0.47, "HSE06": 0.48, "dielectric-dependent r²SCAN hybrid": 0.5}, "agreement": "All find attraction. They span 0.03 eV, or 6% of their mean size.", "by_charge": {"+1": {"r²SCAN at the core": "leaves holes in a band", "r²SCAN in the perfect crystal": "leaves holes in a band"}, "0": {"r²SCAN at the core": "leaves holes in a band", "r²SCAN in the perfect crystal": "leaves holes in a band"}, "−1": {"r²SCAN at the core": "4 P at 2.18–2.36 Å, 0.0 μB", "r²SCAN in the perfect crystal": "4 P at 2.21 Å, 0.0 μB", "binding_eV": {"r²SCAN": 0.47, "HSE06": 0.48}}, "−2": {"r²SCAN at the core": "4 P at 2.18–2.31 Å, 1.0 μB, but not stable while the clean core is neutral, so the core itself may hold these carriers", "r²SCAN in the perfect crystal": "not calculated"}, "−3": {"r²SCAN at the core": "4 P at 2.11–2.30 Å, 0.0 μB, but not stable while the clean core is neutral, so the core itself may hold these carriers", "r²SCAN in the perfect crystal": "not calculated"}}, "charge_levels": {"about": "Transitions between the charges that count, in eV above the perfect crystal's valence edge, so with no shallow, hydrogen-like ones. HSE06 has only the charges that r²SCAN makes stable, or nearly so, in or near its gap, at the core or in the crystal. The core's are given only within the window in which the clean core stays neutral, as judged by the clean array's bands and by opening a bond to trap two carriers. Here it's narrowed by a deeper trap, which separate runs found by relaxing a guest's charged form without the guest.", "r²SCAN": {"crystal's_gap": 1.85, "in_the_perfect_crystal": "none found", "window": [0.45, 0.92], "at_the_core": "none found", "binding_eV_with_the_Fermi_level_at_the_window's_ends": [0.47, 0.47]}, "HSE06": {"crystal's_gap": 2.23, "in_the_perfect_crystal": "none found", "window": [0.52, 1.25], "at_the_core": "none found", "binding_eV_with_the_Fermi_level_at_the_window's_ends": [0.48, 0.48]}}, "by_place": {"about": "r²SCAN's binding at each unlike place that it relaxed, with the charge −1 there and in the perfect crystal.", "columns": ["x from the core's middle (Å)", "y", "the clean site's volume (% over the crystal's)", "nearest atoms", "binding (eV)"], "rows": [[-0.6, 0.6, 4.0, "4 P at 2.18–2.36 Å", 0.47], [0.8, 0.7, 3.7, "4 P at 2.18–2.33 Å", 0.46], [0.0, -2.6, -0.4, "4 P at 2.11–2.30 Å", 0.46], [-3.1, -2.6, -3.6, "4 P at 2.14–2.20 Å", 0.43], [3.9, 0.7, 6.4, "4 P at 2.14–2.44 Å", 0.32], [-2.1, -5.8, -3.9, "4 P at 2.16–2.19 Å", 0.31], [-10.9, -8.8, 0.0, "4 P at 2.21–2.22 Å", 0.0, "between the dislocations"]]}, "structures_in_r²SCAN": {"about": "Of the main states. Atoms are given in Å from the guest, with z along the line, and at the core y normal to {111}. The crystal's nearest neighbours are 2.36 Å apart. A Löwdin charge depends on its basis, and suits only a comparison of the two places.", "clean_core": {"period_ang": 7.71, "in_7.71_ang_of_line": {"rings_of_3_4_5_or_7_atoms": {"5": 4, "7": 8}, "atoms_without_their_four_usual_neighbours": {"P bonded to 3 Ga and 1 P": 4}}, "shortest_and_longest_bonds_ang": {"Ga–P": [2.29, 2.49], "P–P": [2.25, 2.25]}, "least_and_greatest_bond_angle_deg": [93, 133]}, "at_the_core": {"ang_from_the_core's_middle": 0.9, "side": "away from the extra half-plane (stretched)", "clean_site's_Voronoi_volume_percent_over_the_crystal's": 4.0, "clean_site's_neighbours": {"P": 4}, "electron's_potential_energy_at_the_clean_site_over_the_far_atoms'_eV": -0.59, "nearest_atoms": "4 P at 2.18–2.36 Å", "ang_off_its_site": 0.04, "host_atoms_that_moved_over_0.3_bonds": 0, "Lowdin_charge_e": 1.38, "moment_added_to_the_cell_muB": 0.0, "charge_correction_eV": 0.06, "atoms": ["Be 0.00 0.00 0.00", "P 1.30 -0.89 -1.50", "P -2.01 -0.77 -0.46", "P 0.60 2.17 -0.28", "P 0.02 -0.90 2.19", "Ga -3.22 0.03 1.36", "Ga -0.45 3.08 1.60", "P 3.42 -0.94 -0.69", "Ga 0.57 -3.21 1.76", "Ga -0.43 3.10 -2.21", "Ga -2.98 0.03 -2.42", "P -2.03 -0.94 3.15", "Ga 0.79 -3.18 -2.10", "P -2.79 2.37 1.53", "Ga -2.46 -3.10 -0.40", "Ga 1.39 0.04 -3.75", "Ga 1.39 0.03 3.84", "Ga 2.89 3.05 -0.40"]}, "in_the_perfect_crystal": {"nearest_atoms": "4 P at 2.21 Å", "ang_off_its_site": 0.0, "host_atoms_that_moved_over_0.3_bonds": 0, "Lowdin_charge_e": 1.38, "moment_added_to_the_cell_muB": 0.0, "charge_correction_eV": 0.06, "atoms": ["Be 0.00 0.00 0.00", "P 0.00 2.21 0.00", "P -2.09 -0.74 0.00", "P 1.04 -0.74 -1.81", "P 1.04 -0.74 1.81", "Ga -2.21 -3.08 0.00", "Ga -3.29 -0.01 -1.88", "Ga -1.08 3.11 -1.88", "Ga 1.11 -3.08 -1.91", "Ga -3.29 -0.01 1.88", "Ga -1.08 3.11 1.88", "Ga 1.11 -3.08 1.92", "Ga 2.17 3.11 0.00", "Ga 3.28 -0.01 -1.91", "Ga 3.28 -0.01 1.92", "Ga 0.02 -0.01 -3.80", "Ga 0.02 -0.01 3.80"]}}, "notes_on_the_results": {"doubts": ["In r²SCAN the clean cell would itself take up charge at that Fermi level, so the neutral line isn't the true reference there."]}, "run_times": ["r²SCAN relaxation of the host alone in the dipole's cell, with a search for lower electronic states, in our DFT code (576 atoms): 44 s on one H200.", "a search of a defect's sites and shapes, with the learned potential PET-MAD, 2 runs (576 atoms): 139 to 256 s each on 16 vCPUs (AMD EPYC, AMD EPYC 9755).", "r²SCAN relaxation of the defect in the dipole's cell, with a search for lower electronic states, in our DFT code, 25 runs (576 atoms): 43 to 229 s each on one H100.", "relaxations with a learned potential, and not DFT, 8 runs (576 atoms): 5 to 8 s each on one shared H100.", "r²SCAN relaxation of the host after the guest has left, in the dipole's cell, with a search for lower electronic states, in our DFT code, 2 runs (576 atoms): 48 to 61 s each on one H100.", "HSE06 single point of the defect in the dipole's cell, with a search for lower electronic states, in our DFT code, 4 runs (576 atoms): 91 to 109 s each on one H100.", "HSE06 single point of the host alone in the dipole's cell, with a search for lower electronic states, in our DFT code (576 atoms): 79 s on one H200.", "r²SCAN relaxation of carriers that the clean core traps, in the dipole's cell, with a search for lower electronic states, in our DFT code, 2 runs (576 atoms): 50 to 233 s each on one H100.", "HSE06 single point of carriers that the clean core traps, in the dipole's cell, with a search for lower electronic states, in our DFT code (576 atoms): 93 s on one H100.", "dielectric-dependent r²SCAN hybrid single point of the defect in the dipole's cell, with a search for lower electronic states, in our DFT code (576 atoms): 116 s on one H100.", "dielectric-dependent r²SCAN hybrid single point of the host alone in the dipole's cell, with a search for lower electronic states, in our DFT code (576 atoms): 105 s on one H200.", "r²SCAN relaxation of the host alone in the perfect supercell, with a search for lower electronic states, in our DFT code (576 atoms): 35 s on one H200.", "r²SCAN relaxation of the defect in the perfect supercell, with a search for lower electronic states, in our DFT code, 2 runs (576 atoms): 37 to 80 s each on one H200.", "r²SCAN relaxation of the defect in the perfect supercell, with a search for lower electronic states, in our DFT code (576 atoms): 52 s on one H100.", "HSE06 single point of the defect in the perfect supercell, with a search for lower electronic states, in our DFT code (576 atoms): 88 s on one H200.", "HSE06 single point of the host alone in the perfect supercell, with a search for lower electronic states, in our DFT code (576 atoms): 79 s on one H200.", "dielectric-dependent r²SCAN hybrid single point of the defect in the perfect supercell, with a search for lower electronic states, in our DFT code (576 atoms): 120 s on one H200.", "dielectric-dependent r²SCAN hybrid single point of the host alone in the perfect supercell, with a search for lower electronic states, in our DFT code (576 atoms): 112 s on one H200."]}